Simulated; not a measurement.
{"formula": "C10H28ClN5O11S", "space_group": "C2", "property": "band gap under pressure", "method": {"name": "r²SCAN+rVV10, from cells of slightly less and more volume with the shape and atoms relaxed, at 0 K", "program": "dft", "known_error": "In our tests of r²SCAN on nine mostly stiff crystals without moments, the gap's dE/d ln V was on average 1.0 eV from the measured one and its dE/dP 7 meV per GPa, though a soft crystal's error per GPa can be many times that."}, "notes": ["Its molecules, chains or layers are only weakly bound to one another, so the modulus, and any slope per GPa, is rough.", "The remaining notes are on the crystal's structure and ground state.", "In a crystal of molecules, the gap in r²SCAN+rVV10 was typically 35 to 45% narrower than by G₀W₀ in our tests."], "caution": "Some of these results are doubtful; see the notes after them.", "values": {"gap_slope_with_pressure_meV_per_GPa": -3.3, "gap_slope_with_log_volume_eV": 0.07, "least_direct_gap_slope_with_log_volume_eV": 0.1, "hydrostatic_bulk_modulus_GPa": 19.9}, "structure": {"cell": {"a": 13.245, "b": 9.379, "c": 8.951, "beta": 122.35}, "sites": [["C", "4c", 0.1471, 0, 0.8166], ["C", "4c", 0.1866, 0.2898, 0.4729], ["C", "4c", 0.1817, 0.2458, 0.7437], ["C", "4c", 0.2036, 0.144, 0.8913], ["C", "4c", 0.2146, 0.1836, 0.6179], ["H", "4c", 0.0003, 0.9052, 0.6582], ["H", "4c", 0.0871, 0.2742, 0.6698], ["H", "4c", 0.0978, 0.3361, 0.4159], ["H", "4c", 0.1163, 0.7045, 0.982], ["H", "4c", 0.1358, 0.5302, 0.0074], ["H", "4c", 0.1459, 0.6113, 0.85], ["H", "4c", 0.1314, 0.1359, 0.2735], ["H", "4c", 0.1639, 0.1894, 0.9604], ["H", "4c", 0.1599, 0.2905, 0.2217], ["H", "4c", 0.1623, 0.0866, 0.5571], ["H", "4c", 0.1905, 0.6552, 0.312], ["H", "4c", 0.2315, 0.3439, 0.8037], ["H", "4c", 0.2516, 0.3764, 0.5229], ["H", "4c", 0.2266, 0.6836, 0.636], ["O", "2a", 0, 0.7941, 0], ["O", "4c", 0.0304, 0.0064, 0.7099], ["O", "4c", 0.0475, 0.7626, 0.4144], ["O", "4c", 0.0967, 0.9939, 0.0868], ["O", "4c", 0.1, 0.582, 0.6325], ["O", "4c", 0.2059, 0.8914, 0.8478], ["N", "2a", 0, 0.9289, 0], ["N", "4c", 0.1667, 0.6217, 0.9794], ["N", "4c", 0.1895, 0.2204, 0.3261], ["S", "2b", 0, 0.6719, 0.5], ["Cl", "2a", 0, 0.3936, 0]], "relaxed_in": "r²SCAN+rVV10", "starting_structure": "a measured one from the Crystallography Open Database"}, "ground_state": {"method": "r²SCAN+rVV10", "program": "dft", "energy_above_hull_meV_per_atom": 177, "band_gap_eV": 4.04, "magnetic_order": "none"}, "notes_on_the_results": {"notes": ["With 2% less and more volume (steps of 0.02 in ln V), and the shape and atoms relaxed, the pressure changes by +0.44 and −0.36 GPa, which is a bulk modulus of 19.9 GPa. Each 1% of volume changes a by 0.51%, b by 0.51% and c by 0.14%, and the angles too.", "The r²SCAN+rVV10 gap changes by −1 meV when squeezed and by +2 meV when stretched, so dE/d ln V is 0.07 eV and dE/dP is −3.3 meV per GPa.", "The least direct gap changes by −1 meV when squeezed and by +3 meV when stretched, so its dE/d ln V is 0.10 eV and its dE/dP is −4.8 meV per GPa. The two sides differ, so that slope is rough.", "A slope of under 1 eV in the volume is within the method's error, so even its sign is unsure.", "The remaining notes are on the crystal's structure and ground state.", "Its volume ends 6% smaller than in the measured structure from which it began. The calculation leaves out thermal and zero-point expansion."]}, "run_times": {"this_property": ["r²SCAN+rVV10 relaxation in a fixed cell, 9 runs (56 atoms, 80 k-points): from 45 s (1 step) to 3.4 min (6 steps) on 16 vCPUs (Intel Xeon), summing to 13 min.", "r²SCAN+rVV10 single point with band energies, 3 runs (56 atoms, 24 k-points): from 22 s to 31 s (both of those: bands at 35 k-points) on 16 vCPUs (Intel Xeon), summing to 78 s.", "Together these used 3.8 vCPU-hours."]}}